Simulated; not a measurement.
{"formula": "BaNdFe2O5", "space_group": "Pmma", "property": "effective masses", "method": {"name": "r²SCAN+U without spin–orbit coupling or phonons, as the bare bands' conductivity masses, averaged over each edge's carriers at 300 K", "program": "Our DFT code and BoltzTraP2 26.3.1"}, "notes": ["A carrier's mass is the harmonic mean over directions.", "The distance to the next band is the least at one k-point, among the states within 0.1 eV of the edge.", "Real 4f levels, which are left out, can lie within the gap, and then take the place of a band edge.", "The moments are held in their order, which a real crystal may have lost at 300 K. Another order, even of nearly the same energy, can halve or double a heavy mass.", "Values are capped at 50 mₑ. A heavier mass is only rough, and the interpolation's noise can make it far too light.", "These masses can depend strongly on the U, and with the same U two codes differed by a quarter in one of our tests. Real carriers in such a crystal may hop as small polarons, which are left out.", "The remaining notes are on the crystal's structure and ground state.", "A measured crystal that otherwise matches it is reported with a distortion to a lower symmetry, which the calculated one lacks.", "Nd is calculated as trivalent, with its 4f electrons held in the core, so their moment and levels are left out. Its PAW file is pslibrary's, regenerated with an added f projector that was set by agreement with VASP.", "In our tests on oxides, the gap in r²SCAN with a U missed measured ones by 0.5 eV on average, and was about as often too wide as too narrow.", "r²SCAN+U can choose the wrong magnetic order, or give one to a crystal that really has none."], "caution": "Some of these results are doubtful; see the notes after them.", "values": {"electron_mass_mₑ": 1.1, "electron_masses_by_direction_mₑ": {"along c": 0.69, "along a": 1.2, "along b": 1.9}, "electron_density_of_states_mass_mₑ": 1.1, "effective_density_of_conduction_states_at_300_K_per_cm3": 2.9e+19, "distance_to_the_next_conduction_band_of_its_spin_eV": 0.48, "hole_mass_mₑ": 12, "hole_masses_by_direction_mₑ": {"along a": 4.3, "along b": "over 50", "along c": "over 50"}, "hole_density_of_states_mass_mₑ": 17, "effective_density_of_valence_states_at_300_K_per_cm3": 1.7e+21, "distance_to_the_next_valence_band_of_its_spin_eV": 0.0}, "structure": {"cell": {"a": 8.189, "b": 3.89, "c": 7.67}, "sites": [["Ba", "2a", 0, 0, 0], ["Nd", "2c", 0, 0, 0.5], ["Fe", "2f", 0.25, 0.5, 0.2489], ["Fe", "2f", 0.25, 0.5, 0.7366], ["O", "2e", 0.25, 0, 0.3072], ["O", "2e", 0.25, 0, 0.6866], ["O", "2f", 0.25, 0.5, 0.004], ["O", "4j", 0.0137, 0.5, 0.3021]], "relaxed_in": "r²SCAN+U (U = 2.5 eV on Fe)", "starting_structure": "a measured one from the Crystallography Open Database"}, "ground_state": {"method": "r²SCAN+U", "program": "our DFT code", "energy_above_hull_meV_per_atom": 2, "magnetic_order_without_4f_moments": "antiferromagnetic"}, "notes_on_the_results": {"notes": ["Holes: 4.29 mₑ along a, 94 along b and 270 along c, with a harmonic mean of 12.1. Their density-of-states mass, with all bands and valleys, is 16.6 mₑ. At the edge's own wavevector, the next band of its spin lies 0.09 eV lower. Among the states within 0.1 eV of the edge, that vertical distance falls to zero.", "The magnetic cell is twice as large as the crystal's primitive cell. That folds the bands, so the next band can be the same one, brought from another wavevector.", "The interpolation failed our checks on a uniform k-mesh of 120 points, so these masses are from one of 336, with any finer points near the band edges.", "A check of the slopes at some points suggests that the interpolation makes the holes about 8% too light.", "The remaining notes are on the crystal's structure and ground state.", "The crystal's relaxation began in space group Pmc2_1 with 18 atoms in the primitive cell, and ended within 0.03 Å of the higher symmetry of space group Pmma.", "The lowest calculated mixture of competing phases rests on the fitted energy of Fe, with which that metal's compounds are usually off by 0.1 eV for each of its atoms, and seldom by over 0.3. Alloys and other metal-rich compounds of Fe are left out in r²SCAN+U, and one of them might lower the mixture."], "on_the_method": {"known_error": "We have no test on magnets or on bands as narrow as its holes', whose masses depend strongly on the functional and the U, and whose real carriers often hop as small polarons."}}, "run_times": {"this_property": ["Our DFT code, r²SCAN+U single point with band energies, 15 runs (36 atoms, 96 k-points, spin-polarised): from 32 s (bands at 1 k-point) to 3.6 min (bands at 368 k-points) on 16 vCPUs (AMD EPYC), summing to 31 min.", "BoltzTraP2, band interpolation and Boltzmann transport (36 atoms, 8 bands, 525 irreducible k-points): 15 s on 4 vCPUs (Intel Xeon).", "BoltzTraP2, band interpolation and Boltzmann transport (36 atoms, 8 bands, 1,235 irreducible k-points): 53 s on 32 vCPUs (AMD EPYC).", "Together these used 8.8 vCPU-hours."]}}